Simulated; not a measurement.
{"formula": "C18H10N2S2", "space_group": "Pmn2_1", "property": "spin–orbit splittings at the band edges", "method": {"name": "r²SCAN with spin–orbit coupling", "program": "dft", "known_error": "In our tests on 11 semiconductors with no atom heavier than tellurium, r²SCAN's split-off energies were typically 5% under the measured ones (in Carrier and Wei, arXiv:cond-mat/0403409), while its gaps are usually too narrow, and its spin splittings have had only one test against measurement (Sakano et al., arXiv:1205.3005)."}, "notes": ["The bands, and so the gap, were made self-consistent with spin–orbit coupling, with no atom moved.", "Coordinates of k are in the reciprocal axes of the conventional cell.", "The remaining notes are on the crystal's structure and ground state.", "In a crystal of molecules, the gap in r²SCAN+rVV10 was typically 35 to 45% narrower than by G₀W₀ in our tests."], "structure": {"cell": {"a": 23.369, "b": 7.449, "c": 3.822}, "sites": [["C", "4b", 0.0581, 0.0455, -0.0015], ["C", "4b", 0.0582, 0.8657, 0.0841], ["C", "4b", 0.1072, 0.1497, 0.071], ["C", "4b", 0.1074, 0.7922, 0.2493], ["C", "4b", 0.1119, 0.6114, 0.3576], ["C", "4b", 0.1552, 0.9092, 0.2996], ["C", "4b", 0.162, 0.5478, 0.5], ["C", "4b", 0.2058, 0.8398, 0.4485], ["C", "4b", 0.2093, 0.6628, 0.5443], ["H", "4b", 0.0751, 0.5241, 0.3284], ["H", "4b", 0.1067, 0.2916, 1.0034], ["H", "4b", 0.1655, 0.4078, 0.5757], ["H", "4b", 0.2419, 0.9287, 0.4844], ["H", "4b", 0.2487, 0.6124, 0.6567], ["N", "4b", 0.1543, 0.0859, 0.2095], ["S", "2a", 0, 0.1518, 0.7943], ["S", "2a", 0, 0.7251, 0.9815]], "relaxed_in": "r²SCAN+rVV10", "starting_structure": "a measured one from the Crystallography Open Database"}, "values": {"r²SCAN_gap_without_the_coupling_eV": 2.36, "r²SCAN_gap_with_the_coupling_eV": 2.36, "valence_top_at": "zone-boundary point k = (0, 0, 0.5)", "conduction_bottom_at": "near k = (0, 0.42, 0)", "valence_spin_splitting_meV": 0, "conduction_spin_splitting_meV": 0, "conduction_spin_splitting_coefficient_α_eV_Å": "under 0.05"}, "ground_state": {"method": "r²SCAN+rVV10", "program": "dft", "energy_above_hull_meV_per_atom": 228, "magnetic_order": "none"}, "notes_on_the_results": {"notes": ["Without the coupling, neither edge is a threefold level that lies clear of the other bands, so no split-off energy is given.", "Spins at the valence edge: the band's two branches lie within 1 meV of each other. At the zone-boundary point k = (0, 0, 0.5) the level is fourfold, or nearly, so no one linear coefficient describes it.", "Spins at the conduction edge: the band's two branches lie within 1 meV of each other. Near the zone-boundary point k = (0, 0.5, 0) they have no splitting that is linear in k, or one with a coefficient under 0.05 eV Å.", "The remaining notes are on the crystal's structure and ground state.", "Its volume ends 6% smaller than in the measured structure from which it began. The calculation leaves out thermal and zero-point expansion."]}, "run_times": {"this_property": ["r²SCAN single point, 2 runs (64 atoms): 16 s (18 k-points) and 41 s (64 k-points) on 16 vCPUs (Intel Xeon).", "r²SCAN single point with band energies, 2 runs (64 atoms, 18 k-points): 21 s (bands at 60 k-points) and 21 s (bands at 30 k-points) on 16 vCPUs (AMD EPYC).", "r²SCAN+SOC single point with band energies (64 atoms, 18 k-points, with a search for the band edges over many further k-points): 94 s on 16 vCPUs (AMD EPYC).", "Together these used 51 vCPU-minutes."]}}